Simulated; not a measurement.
{"formula": "Fe3O3(PO4)", "space_group": "R3m", "property": "magnetic ordering temperature, exchange couplings and magnons", "method": {"name": "r²SCAN+U (U = 2.5 eV on Fe) fit to collinear orders' energies, with a classical Monte Carlo", "program": "The DFT code and UppASD 6.0.2", "known_error": "On oxides and fluorides with a U it was mostly too low, and came within a quarter of the measured ordering temperature for 7 of 9 in our first test but only 1 of 11 in a second, where it gave 0.1 to 2 times the measured one, and it was far too high for a ferromagnetic iodide."}, "notes": ["The couplings are from the energies of collinear orders, with the relaxed crystal held. 18 runs were made, in cells of up to 22 atoms. The k-meshes have 40 to 100 points.", "The magnons are from linear spin-wave theory without anisotropy.", "The Curie–Weiss temperature is much rougher than an ordering temperature, and can have the wrong sign where couplings compete.", "A coupling's neighbours are the number of such pairs that an atom of its first site has, on average.", "With the same couplings, quantum spins S would have mean-field and Curie–Weiss temperatures (S + 1)/S times as large as these classical ones.", "With a U the couplings and magnons may still be too strong. Classical spins order too low, which can hide that in the temperature.", "The remaining notes are on the crystal's structure and ground state.", "In our tests on oxides, the gap in r²SCAN with a U missed measured ones by 0.5 eV on average, and was about as often too wide as too narrow.", "r²SCAN+U can choose the wrong magnetic order, or give one to a crystal that really has none."], "values": {"neel_temperature_K": 203, "mean_field_temperature_K": 505, "curie_weiss_temperature_K": -887, "model_keeps_the_order": true, "magnon_bandwidth_meV": 66, "fastest_magnon_speed_km_per_s": 23, "slowest_magnon_speed_km_per_s": 5.2, "mean_spins_with_what_they_induce_μB": {"Fe": 5.0}, "chief_couplings": [{"pair": "Fe–Fe", "distance_Å": 3.13, "neighbours": 2, "spins": "parallel", "J_meV": -18.9}, {"pair": "Fe–Fe", "distance_Å": 3.38, "neighbours": 4, "spins": "opposed", "J_meV": -44.2}, {"pair": "Fe–Fe", "distance_Å": 4.9, "neighbours": 2, "spins": "parallel", "J_meV": -1.8}, {"pair": "Fe–Fe", "distance_Å": 5.17, "neighbours": 4, "spins": "opposed", "J_meV": -0.32}, {"pair": "Fe–Fe", "distance_Å": 5.17, "neighbours": 2, "spins": "opposed", "J_meV": -0.24}, {"pair": "Fe–Fe", "distance_Å": 5.21, "neighbours": 4, "spins": "parallel", "J_meV": -0.28}, {"pair": "Fe–Fe", "distance_Å": 6.04, "neighbours": 4, "spins": "opposed", "J_meV": -0.23}, {"pair": "Fe–Fe", "distance_Å": 6.52, "neighbours": 2, "spins": "parallel", "J_meV": -2.8}, {"pair": "Fe–Fe", "distance_Å": 6.52, "neighbours": 4, "spins": "parallel", "J_meV": -0.3}, {"pair": "Fe–Fe", "distance_Å": 7.13, "neighbours": 4, "spins": "opposed", "J_meV": -0.09}]}, "measured": ["The measured magnetic order is antiferromagnetic, helical, with only partial order, at 4 K, by neutron diffraction, on a single crystal (Sarkis et al., arXiv:1910.08818, 2019).", "The measured Néel temperature is 163 K, by heat capacity and magnetisation, on a polycrystal (Ross et al., arXiv:1509.07846, 2015).", "A real order can be non-collinear, or repeat over a longer distance than any of the few arrangements that are calculated.", "Measured: Néel temperature 175 K (magnetic susceptibility)."], "structure": {"cell": {"a": 8.03, "c": 6.871}, "sites": [["Fe", "9b", 0.1298, 0.8702, 0], ["P", "3a", 0, 0, 0.5922], ["O", "3a", 0, 0, 0.8223], ["O", "9b", 0.2066, 0.7934, 0.7745], ["O", "9b", 0.2283, 0.7717, 0.1966]], "relaxed_in": "r²SCAN+U (U = 2.5 eV on Fe)", "starting_structure": "a measured one from the Crystallography Open Database"}, "ground_state": {"method": "r²SCAN+U", "program": "dft", "energy_above_hull_meV_per_atom": 6, "magnetic_order": "antiferromagnetic"}, "notes_on_the_results": {"notes": ["They are fitted to E = −Σ J e·e over pairs of unit vectors, so a positive J favours parallel spins. There are 11 couplings, out to 7.1 Å, which take in those of longer bonds. Of the couplings, 1 is too small to tell from none, and taken as none. The fit has no separate term for one bond within that reach. The fit misses the energies by 0.08 meV per spin, where those energies span 180 meV per spin.", "All of one atom's couplings add up to: Fe +131 meV. In such a sum each counts as positive where it favours this order. In the model, parallel spins lie 180 meV per spin above this order, with the structure held.", "In the model this order is stable against every small turn, so no spiral, canting or other order lies lower."]}, "run_times": {"this_property": ["r²SCAN+U single point, 14 runs (spin-polarised): from 12 s (22 atoms, 50 k-points) to 46 s (22 atoms, 45 k-points) on 4 vCPUs (AMD EPYC), summing to 6.8 min.", "r²SCAN+U single point, 4 runs (22 atoms, spin-polarised): from 9 s (50 k-points) to 16 s (45 k-points) on 16 vCPUs (AMD EPYC), summing to 53 s.", "UppASD, classical Heisenberg Monte Carlo temperature scan with the model's ground state and spin waves (6 spins and 96 couplings per cell, supercells of some thousands of spins): 26 s on 16 vCPUs (Intel Xeon).", "Together these used 48 vCPU-minutes."]}}